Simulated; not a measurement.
{"formula": "Mn3B7O13I", "space_group": "F-43c", "property": "band gap", "method": {"name": "HSE06, without phonons or spin–orbit coupling, but for the values that name the coupling", "program": "dft"}, "notes": ["HSE06's band edges were sought on its k-mesh, at points where the ground state's bands lie at or near their edges, and where its own levels pointed to a narrower gap. So a place that symmetry doesn't fix is usually taken from those bands, and is only rough.", "Excitations within a partly filled d shell can absorb light far below this gap.", "That is with the moments along c, and is only an estimate, since a magnet's band edges may be other states in the two methods.", "Coordinates of k are in the reciprocal axes of the conventional cell.", "The remaining notes are on the crystal's structure and ground state.", "r²SCAN+U can choose the wrong magnetic order, or give one to a crystal that really has none."], "values": {"band_gap_eV": 5.45, "gap_type": "indirect", "valence_top_at": "X", "conduction_bottom_at": "near k = (0.33, 0.33, 0.33)", "least_direct_gap_eV": 5.52, "least_direct_gap_at": "near k = (0.33, 0.33, 0.33)", "band_gap_with_spin_orbit_eV": 5.43, "sizes_of_the_largest_moments_within_atomic_spheres_μB": {"Mn": 4.22}}, "structure": {"cell": {"a": 12.321}, "sites": [["Mn", "24c", 0, 0.25, 0.25], ["B", "24d", 0.25, 0, 0], ["B", "32e", 0.0794, 0.0794, 0.0794], ["O", "8a", 0, 0, 0], ["O", "96h", 0.022, 0.0938, 0.1798], ["I", "8b", 0.25, 0.25, 0.25]], "relaxed_in": "r²SCAN+U (U = 1.7 eV on Mn)", "starting_structure": "a calculated one from the Materials Project"}, "ground_state": {"method": "r²SCAN+U", "program": "dft", "energy_above_hull_meV_per_atom": 0, "band_gap_eV": 4.44, "band_gap_with_spin_orbit_eV": 4.42, "magnetic_order": "antiferromagnetic"}, "notes_on_the_results": {"notes": ["The gap with spin–orbit coupling is HSE06's, less the 0.02 eV that the coupling takes from the gap in r²SCAN+U on this structure."], "on_the_method": {"known_error": "We have no test on such salts of divalent manganese, and in our tests on ten ionic halides without moments, to which it gave 4 to 6 eV, HSE06 was 1.1 to 2.6 eV narrower than the measured band gap."}}, "run_times": {"this_property": ["HSE06 single point with band energies (48 atoms, 16 k-points, bands at 4 k-points, spin-polarised): 2.1 min on 16 vCPUs (AMD EPYC)."]}}